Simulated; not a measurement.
{"formula": "Ti5Mn4Ir", "space_group": "P4/mmm", "property": "magnetocrystalline anisotropy and orbital moments", "method": {"name": "r²SCAN with spin–orbit coupling, in the projected form, by second variation, summed by tetrahedra", "program": "dft", "known_error": "On 20 ferromagnetic metals in our tests, given their measured structures and orders, it had the measured easy direction for 16 and the anisotropy constant within a factor of two for 10, but another order can reverse its sign. r²SCAN has no unique form for spins that can tilt. On 60 random magnets with small cells, in the DFT code but with smearing, older PAW data and coarser k-meshes, the spin–orbit part in its multicollinear form, which we trust less, differed from the projected form's by a median of 21%, and had the other sign for 6. In the projected form, second variation came within 10% of self-consistent runs for 56 of the 58 of those that had both."}, "notes": ["With so heavy an element, second variation can be a third off a self-consistent result.", "The anisotropy is for 0 K, and includes the dipolar energy. We haven't tested the orbital moments against measurements.", "The remaining notes are on the crystal's structure and ground state.", "r²SCAN can give a metal moments that are too large, or that the real one lacks, and can choose the wrong order."], "caution": "The crystal's structure or ground state is in some doubt; see the notes after the results.", "structure": {"cell": {"a": 3.011, "c": 15.172}, "sites": [["Ti", "1a", 0, 0, 0], ["Ti", "2g", 0, 0, 0.2035], ["Ti", "2g", 0, 0, 0.3926], ["Mn", "2h", 0.5, 0.5, 0.0994], ["Mn", "2h", 0.5, 0.5, 0.2992], ["Ir", "1d", 0.5, 0.5, 0.5]], "relaxed_in": "r²SCAN", "starting_structure": "a calculated one from the Alexandria database"}, "values": {"anisotropy_constant_MJ_per_m3": 0.16, "anisotropy_energy_meV_per_magnetic_atom": 0.034, "easy_axis": "c", "direction_is_clear_of_the_k_point_error": true, "orbital_moments_μB": {"spins along c": {"Ti1": -0.01, "Ti2": -0.01, "Ti3": 0.0, "Mn1": 0.011, "Mn2": 0.015}, "spins along a": {"Ti1": -0.009, "Ti2": -0.01, "Ti3": -0.003, "Mn1": 0.011, "Mn2": 0.011}}}, "ground_state": {"method": "r²SCAN", "program": "dft", "energy_above_hull_meV_per_atom": 16, "magnetic_order": "antiferromagnetic", "kind_of_order_is_decided_in_this_method": false}, "notes_on_the_results": {"notes": ["In the calculated order, spins are parallel out to 6.05 Å, and opposed in all of the Mn2–Mn2 pairs at 6.09 Å and in none at 6.73 Å. An element's sites are numbered as they come in the structure. The real crystal's pattern can be another.", "Spin–orbit coupling is added to the collinear state by second variation. In r²SCAN the spin moments within atomic spheres are Ti1 ±0.85, Ti2 ±0.58, Ti3 ±0.19, Mn1 ±2.26, Mn2 ±0.68 μB. The magnetic atoms are taken to be those of Mn1 and Mn2.", "The easy axis is c. Spins at right angles to it, along a, cost 0.0337 meV per magnetic atom more, so K = 0.157 MJ/m³, to within about 0.050 from the k-points and how they are summed.", "In meV per magnetic atom, the energy along a less that along c is made of +0.0238 from spin–orbit coupling in second variation with smearing, +0.0214 from removing the smearing and −0.0115 from the dipolar fields between the atoms (without a sample's shape). Half the change in each element's spin–orbit energy is Ti +0.0019, Mn +0.0007, Ir +0.0209. That splits what two elements cause together equally between them, and would add up to the first part if second order were exact. The shares leave out what removing the smearing adds, so they are at best a rough guide to which element causes the anisotropy.", "Orbital moments are means over a site's atoms, projected on orthogonalised (Löwdin) atomic orbitals, in second variation, and positive where parallel to the atom's spin.", "The dipolar part is summed over the spin density of the run without spin–orbit coupling. It leaves out each atom's field on itself, taking an atom to be all the points that lie nearest to it. With touching spheres as the atoms, it would be −0.011 meV per magnetic atom, in place of −0.012.", "In its projected form, r²SCAN sees the spin density only along the direction that is being tested, so a tilt of the spins away from that direction has no exchange field.", "The finest k-mesh has 1,296 points. The directions' energies are summed on it by tetrahedra, which have no smearing but converge more slowly with the k-mesh. The density, the spin and orbital moments and the elements' shares have a Gaussian smearing of 0.1 eV. The PAW data and the cutoff, of 627 eV, are the defaults of the DFT code.", "The remaining notes are on the crystal's structure and ground state.", "The magnetic order is undecided, since the lowest states are too close to rank with confidence."]}, "run_times": {"this_property": ["r²SCAN single point (20 atoms, 162 k-points, spin-polarised): 51 s on 8 vCPUs (Intel Xeon).", "NumPy and SciPy, dipolar sum over the spin density: 13 s on 8 vCPUs (Intel Xeon).", "r²SCAN single point with force-theorem magnetic anisotropy, continued from the converged state, 2 runs (20 atoms, 162 k-points, spin-polarised): 2.1 min and 7.0 min (1,296-point k-mesh for the non-self-consistent bands) on 8 vCPUs (Intel Xeon).", "Together these used 81 vCPU-minutes."]}}